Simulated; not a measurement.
{"formula": "CsBiNb2O7", "space_group": "Pmc2_1", "property": "Bader charges", "method": {"name": "r²SCAN, with Bader's analysis of the density", "program": "our DFT code", "known_error": "In our tests on over 100 crystals, our DFT code's and VASP's mean charges of an element differed by 0.01 e in the median, and by about 0.3 e at most, in perchlorates, where our DFT code's match a calculation with all the electrons."}, "notes": ["Sites are numbered by element in the order of the structure's list, and are given only where an element's atoms differ by 0.05 e or more.", "A Bader charge is not an oxidation state: in a salt it's usually smaller, and in an alloy it also counts how the atoms share the space.", "Our own script averages the atoms' charges, and gives any maximum of the density on a bond between two like atoms of a non-metal or metalloid to those atoms.", "The values leave out spin–orbit coupling."], "structure": {"cell": {"a": 11.539, "b": 5.417, "c": 5.495}, "sites": [["Cs", "2a", 0, 0.2426, 0], ["Bi", "2b", 0.5, 0.223, 0.0585], ["Nb", "4c", 0.2932, 0.2543, 0.4933], ["O", "2b", 0.5, 0.1773, 0.4547], ["O", "4c", 0.1409, 0.2752, 0.4968], ["O", "4c", 0.3169, 0.0547, 0.1737], ["O", "4c", 0.3409, 0.4664, 0.7626]], "relaxed_in": "r²SCAN", "starting_structure": "a calculated one from the Materials Project"}, "values": {"mean_charges_e": {"Cs": 0.9, "Bi": 1.99, "Nb": 2.81, "O": -1.22}, "charges_of_unlike_sites_e": {"O1": -1.3, "O2": -1.1, "O3": -1.26, "O4": -1.25}, "mean_basin_volumes_Å3": {"Cs": 33.2, "Bi": 17.0, "Nb": 9.6, "O": 14.6}}, "ground_state": {"method": "r²SCAN", "program": "our DFT code", "energy_above_hull_meV_per_atom": 0, "magnetic_order": "none"}, "notes_on_the_results": {"notes": ["The remaining notes are on the crystal's structure and ground state.", "Without spin–orbit coupling, a wide gap in r²SCAN of an oxide of Bi is typically within about 10% of the measured edge of absorption."]}, "run_times": {"this_property": ["Our DFT code, r²SCAN single point with Bader charges (22 atoms, 144 k-points): 21 s on 16 vCPUs (AMD EPYC)."]}}